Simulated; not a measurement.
{"formula": "Tl2LaAcSe4", "space_group": "P2/m", "property": "spin–orbit splittings at the band edges", "method": {"name": "r²SCAN with spin–orbit coupling", "program": "dft", "known_error": "In our tests on 11 semiconductors with no atom heavier than tellurium, r²SCAN's split-off energies were typically 5% under the measured ones (in Carrier and Wei, arXiv:cond-mat/0403409), while its gaps are usually too narrow, and its spin splittings have had only one test against measurement (Sakano et al., arXiv:1205.3005)."}, "notes": ["The bands, and so the gap, were made self-consistent with spin–orbit coupling, with no atom moved.", "The crystal has an inversion, which with time reversal keeps every level twofold, so no band's spins are split.", "Coordinates of k are in the reciprocal axes of the conventional cell.", "The remaining notes are on the crystal's structure and ground state.", "The gap in r²SCAN+rVV10 is typically 20 to 30% too narrow, by our tests."], "structure": {"cell": {"a": 7.734, "b": 4.464, "c": 8.015, "beta": 108.75}, "sites": [["Tl", "1a", 0, 0, 0], ["Tl", "1e", 0.5, 0.5, 0], ["La", "1f", 0, 0.5, 0.5], ["Ac", "1g", 0.5, 0, 0.5], ["Se", "2m", 0.232, 0, 0.7164], ["Se", "2n", 0.2529, 0.5, 0.28]], "relaxed_in": "r²SCAN+rVV10", "starting_structure": "a calculated one from the Alexandria database"}, "values": {"r²SCAN_gap_without_the_coupling_eV": 1.96, "r²SCAN_gap_with_the_coupling_eV": 1.94, "valence_top_at": "zone-boundary point k = (0, 0, 0.5)", "conduction_bottom_at": "zone-boundary point k = (0.5, 0.5, −0.5)", "valence_spin_splitting_meV": 0, "valence_spin_splitting_coefficient_α_eV_Å": 0, "conduction_spin_splitting_meV": 0, "conduction_spin_splitting_coefficient_α_eV_Å": 0}, "ground_state": {"method": "r²SCAN+rVV10", "program": "dft", "energy_above_hull_meV_per_atom": 18, "magnetic_order": "none"}, "notes_on_the_results": {"notes": ["Without the coupling, neither edge is a threefold level that lies clear of the other bands, so no split-off energy is given."]}, "run_times": {"this_property": ["r²SCAN single point, 2 runs (8 atoms): 18 s (36 k-points) and 42 s (144 k-points) on 4 vCPUs (Intel Xeon).", "r²SCAN single point with band energies, 3 runs (8 atoms, 36 k-points): from 20 s (bands at 11 k-points) to 54 s (bands at 97 k-points) on 4 vCPUs (Intel Xeon), summing to 1.7 min.", "r²SCAN+SOC single point with band energies (8 atoms, 36 k-points, with a search for the band edges over many further k-points): 5.2 min on 16 vCPUs (Intel Xeon).", "Together these used 94 vCPU-minutes."]}}